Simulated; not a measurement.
{"formula": "La2CoO4", "space_group": "Cmce", "property": "electronic permittivity and Born charges", "method": {"name": "HSE06 perturbation theory, with the ions held, on the structure from r²SCAN+U (U = 2.3 eV on Co), in its magnetic order", "program": "dft", "known_error": "In our tests of HSE06 on 15 magnetic insulators, beside four in which it gave no value or didn't finish, the electronic permittivity was typically 6% from the measured one, and no crystal's mean error was much over 10%, except in two compounds of Eu, whose values were 20 and 51% too high."}, "notes": ["The indices and the reflectance, at normal incidence, hold well below the gap and above the vibrations, and the polarisability is by Clausius and Mossotti's relation. A single permittivity is a mean over directions, and the single index and the reflectance follow from the mean electronic permittivity. The principal indices are listed lowest first, and the birefringence is their spread.", "Tensors have x along a and y in the plane of a and b, and a Born tensor is that of the atom at its site's listed position, with a row for each direction of the field. An element's sites are numbered in the structure's order.", "The structure's stability wasn't tested in HSE06.", "The remaining notes are on the crystal's structure and ground state.", "In our tests on oxides, the gap in r²SCAN with a U missed measured ones by 0.5 eV on average, and was about as often too wide as too narrow.", "r²SCAN+U can choose the wrong magnetic order, or give one to a crystal that really has none."], "structure": {"cell": {"a": 5.465, "b": 12.581, "c": 5.672}, "sites": [["La", "8f", 0, 0.1379, 0.4839], ["Co", "4a", 0, 0, 0], ["O", "8e", 0.25, 0.484, 0.25], ["O", "8f", 0, 0.1814, 0.0653]], "relaxed_in": "r²SCAN+U (U = 2.3 eV on Co)", "starting_structure": "a calculated one from the Open Quantum Materials Database"}, "values": {"electronic_permittivity": 4.57, "refractive_index": 2.14, "principal_refractive_indices": [2.096, 2.14, 2.177], "birefringence": 0.081, "reflectance_below_the_gap": 0.131, "electronic_polarisability_Å3_per_formula_unit": 12.6, "electronic_permittivity_tensor": [[4.39, 0, 0], [0, 4.74, 0], [0, 0, 4.58]], "born_charges_e": [{"site": "La", "mean": 4.16, "tensor": [[3.75, 0, 0], [0, 4.65, -0.21], [0, 0, 4.09]]}, {"site": "Co", "mean": 1.96, "tensor": [[2.02, 0, 0], [0, 1.65, -0.05], [0, -0.19, 2.22]]}, {"site": "O1", "mean": -2.51, "tensor": [[-2.56, 0, -0.01], [0, -2.24, 0], [-0.07, 0, -2.73]]}, {"site": "O2", "mean": -2.63, "tensor": [[-2.19, 0, 0], [0, -3.23, 0.45], [0, 0.44, -2.47]]}]}, "ground_state": {"method": "r²SCAN+U", "program": "dft", "energy_above_hull_meV_per_atom": 13, "magnetic_order": "antiferromagnetic"}, "run_times": {"this_property": ["HSE06 single point (14 atoms, 36 k-points, spin-polarised): 3.6 min on 16 vCPUs (AMD EPYC).", "HSE06 DFPT permittivity and Born charges with their ground state (14 atoms, 36 k-points, spin-polarised): 13 min on 32 vCPUs (AMD EPYC).", "Together these used 7.7 vCPU-hours."]}}